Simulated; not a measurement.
{"series": "Binding of C₂H₃O₃⁻, to give M(III) with 1 × glycolate, at a net charge of +2", "what_changes": "the element M", "about": "These values are gathered from the members' own records, and the series may have further members that aren't given here. A pair of members is compared in the methods that have both. The methods disagree on it if two put it in opposite orders, each by more than any stated margin, and it's otherwise too close to tell if one is within that margin. Signs are counted likewise. A percentage is null where the mean size is within the margin. Agreement between methods doesn't show that they're right.", "quantities": [{"quantity": "log₁₀ K of binding, with 12 outer waters", "methods_and_checks": ["Single points in def2-TZVPD and SMD water, with any CCSD(T) in a local approximation (DLPNO) and near its basis limit, on B3LYP-D4's structures and vibrations of the lowest forms that a learned potential proposed, at 25 °C. Any CCSD(T) has ωB97M-V's outer waters. All methods share their arrangements, which scatter by about 6 kJ/mol a solute, so small differences between members may be chance. Against 553 binding constants that were measured, or follow from measured constants, ωB97M-V's values with 12 outer waters were 2.5 powers of ten off on average (50% of their mean size), with a mean error of +1.8. The other methods' average misses were: PBE0-D3(BJ) 3.3, r²SCAN-D4 2.9, CCSD(T) 2.5 (on 131). Between like-charged cases that differ only in the ion or the ligand, the 2741 changes were off by 67% of their measured mean size, and 92% of the 1754 of a power of ten or more had the right sign. Within one oxidation state, the 2708 changes were off by 67% of their measured mean size, and 92% of the 1736 of a power of ten or more had the right sign. The check of ωB97M-V, whose marks were 2 powers of ten, 50% and 85%, was missed."], "members": [{"member": "Al", "note": "[Al(H₂O)₆]³⁺ + C₂H₃O₃⁻ ⇌ [Al(C₂H₃O₃)(H₂O)₄]²⁺ + 2 H₂O.", "ωB97M-V": 5.5, "PBE0-D3(BJ)": 7.1, "r²SCAN-D4": 5.9, "CCSD(T)": 6.6}, {"member": "Fe", "note": "[Fe(H₂O)₆]³⁺ + C₂H₃O₃⁻ ⇌ [Fe(C₂H₃O₃)(H₂O)₄]²⁺ + 2 H₂O.", "ωB97M-V": 4.9, "PBE0-D3(BJ)": 6.0, "r²SCAN-D4": 6.8}, {"member": "Ga", "note": "[Ga(H₂O)₆]³⁺ + C₂H₃O₃⁻ ⇌ [Ga(C₂H₃O₃)(H₂O)₄]²⁺ + 2 H₂O.", "ωB97M-V": 7.7, "PBE0-D3(BJ)": 9.2, "r²SCAN-D4": 8.3, "CCSD(T)": 9.9}, {"member": "Ru", "note": "[Ru(H₂O)₆]³⁺ + C₂H₃O₃⁻ ⇌ [Ru(C₂H₃O₃)(H₂O)₄]²⁺ + 2 H₂O.", "ωB97M-V": 5.7, "PBE0-D3(BJ)": 6.7, "r²SCAN-D4": 6.5}, {"member": "In", "note": "[In(H₂O)₆]³⁺ + C₂H₃O₃⁻ ⇌ [In(C₂H₃O₃)(H₂O)₄]²⁺ + 2 H₂O.", "ωB97M-V": 4.1, "PBE0-D3(BJ)": 5.6, "r²SCAN-D4": 4.7, "CCSD(T)": 6.0}, {"member": "Ce", "note": "[Ce(H₂O)₈]³⁺ + C₂H₃O₃⁻ ⇌ [Ce(C₂H₃O₃)(H₂O)₇]²⁺ + H₂O.", "ωB97M-V": 2.7, "PBE0-D3(BJ)": 3.1, "r²SCAN-D4": 3.1}], "agreement": {"margin": 0.5, "all methods": {"on_each_member's_sign": {"agree": 6, "disagree": 0}, "on_each_pair's_order": {"agree": 11, "disagree": 1, "too_close_to_tell": 3}}, "PBE0-D3(BJ) against ωB97M-V": {"on_each_member's_sign": {"agree": 6, "disagree": 0}, "on_each_pair's_order": {"agree": 13, "disagree": 0, "too_close_to_tell": 2}, "mean_difference": 1.18, "mean_absolute_difference_as_percent_of_the_mean_size": 23.2, "mean_absolute_difference_in_changes_between_members_as_percent_of_their_mean_size": 26.0}, "r²SCAN-D4 against ωB97M-V": {"on_each_member's_sign": {"agree": 6, "disagree": 0}, "on_each_pair's_order": {"agree": 12, "disagree": 1, "too_close_to_tell": 2}, "mean_difference": 0.783, "mean_absolute_difference_as_percent_of_the_mean_size": 15.4, "mean_absolute_difference_in_changes_between_members_as_percent_of_their_mean_size": 28.6}, "CCSD(T) against ωB97M-V": {"on_each_member's_sign": {"agree": 3, "disagree": 0}, "on_each_pair's_order": {"agree": 3, "disagree": 0}, "mean_difference": 1.73, "mean_absolute_difference_as_percent_of_the_mean_size": 30.1, "mean_absolute_difference_in_changes_between_members_as_percent_of_their_mean_size": 30.6}}}, {"quantity": "log₁₀ K of binding, with no outer waters", "methods_and_checks": ["Single points in def2-TZVPD and SMD water, with any CCSD(T) in a local approximation (DLPNO) and near its basis limit, on B3LYP-D4's structures and vibrations of the lowest forms that a learned potential proposed, at 25 °C. Each species' form was chosen by ωB97M-V, allowing for outer waters, and so needn't be its lowest without them, or in another method. Against 553 binding constants that were measured, or follow from measured constants, ωB97M-V's values with no outer waters were 9.3 powers of ten off on average (185% of their mean size), with a mean error of +9.3. The other methods' average misses were: PBE0-D3(BJ) 10.0, r²SCAN-D4 10.1, LC-ωPBE-D3(BJ) 10.4, CCSD(T) 9.1 (on 188). Between like-charged cases that differ only in the ion or the ligand, the 2741 changes were off by 121% of their measured mean size, and 93% of the 1754 of a power of ten or more had the right sign. Within one oxidation state, the 2708 changes were off by 120% of their measured mean size, and 93% of the 1736 of a power of ten or more had the right sign. The check of ωB97M-V, whose marks were 2 powers of ten, 50% and 85%, was missed."], "members": [{"member": "Al", "note": "[Al(H₂O)₆]³⁺ + C₂H₃O₃⁻ ⇌ [Al(C₂H₃O₃)(H₂O)₄]²⁺ + 2 H₂O.", "ωB97M-V": 11.8, "PBE0-D3(BJ)": 11.6, "r²SCAN-D4": 11.0, "LC-ωPBE-D3(BJ)": 12.3, "CCSD(T)": 12.9}, {"member": "Fe", "note": "[Fe(H₂O)₆]³⁺ + C₂H₃O₃⁻ ⇌ [Fe(C₂H₃O₃)(H₂O)₄]²⁺ + 2 H₂O.", "ωB97M-V": 14.1, "PBE0-D3(BJ)": 14.7, "r²SCAN-D4": 16.3, "LC-ωPBE-D3(BJ)": 15.1}, {"member": "Ga", "note": "[Ga(H₂O)₆]³⁺ + C₂H₃O₃⁻ ⇌ [Ga(C₂H₃O₃)(H₂O)₄]²⁺ + 2 H₂O.", "ωB97M-V": 12.1, "PBE0-D3(BJ)": 11.9, "r²SCAN-D4": 11.6, "LC-ωPBE-D3(BJ)": 12.5, "CCSD(T)": 14.3}, {"member": "Ru", "note": "[Ru(H₂O)₆]³⁺ + C₂H₃O₃⁻ ⇌ [Ru(C₂H₃O₃)(H₂O)₄]²⁺ + 2 H₂O.", "ωB97M-V": 14.1, "PBE0-D3(BJ)": 14.4, "r²SCAN-D4": 14.9, "LC-ωPBE-D3(BJ)": 14.3}, {"member": "In", "note": "[In(H₂O)₆]³⁺ + C₂H₃O₃⁻ ⇌ [In(C₂H₃O₃)(H₂O)₄]²⁺ + 2 H₂O.", "ωB97M-V": 10.0, "PBE0-D3(BJ)": 9.9, "r²SCAN-D4": 9.8, "LC-ωPBE-D3(BJ)": 10.4, "CCSD(T)": 11.9}, {"member": "Ce", "note": "[Ce(H₂O)₈]³⁺ + C₂H₃O₃⁻ ⇌ [Ce(C₂H₃O₃)(H₂O)₇]²⁺ + H₂O.", "ωB97M-V": 5.2, "PBE0-D3(BJ)": 5.3, "r²SCAN-D4": 6.0, "LC-ωPBE-D3(BJ)": 4.7}], "agreement": {"margin": 0.5, "all methods": {"on_each_member's_sign": {"agree": 6, "disagree": 0}, "on_each_pair's_order": {"agree": 13, "disagree": 0, "too_close_to_tell": 2}}, "PBE0-D3(BJ) against ωB97M-V": {"on_each_member's_sign": {"agree": 6, "disagree": 0}, "on_each_pair's_order": {"agree": 13, "disagree": 0, "too_close_to_tell": 2}, "mean_difference": 0.0833, "mean_absolute_difference_as_percent_of_the_mean_size": 2.2, "mean_absolute_difference_in_changes_between_members_as_percent_of_their_mean_size": 10.0}, "r²SCAN-D4 against ωB97M-V": {"on_each_member's_sign": {"agree": 6, "disagree": 0}, "on_each_pair's_order": {"agree": 13, "disagree": 0, "too_close_to_tell": 2}, "mean_difference": 0.383, "mean_absolute_difference_as_percent_of_the_mean_size": 7.9, "mean_absolute_difference_in_changes_between_members_as_percent_of_their_mean_size": 34.9}, "LC-ωPBE-D3(BJ) against ωB97M-V": {"on_each_member's_sign": {"agree": 6, "disagree": 0}, "on_each_pair's_order": {"agree": 13, "disagree": 0, "too_close_to_tell": 2}, "mean_difference": 0.333, "mean_absolute_difference_as_percent_of_the_mean_size": 4.5, "mean_absolute_difference_in_changes_between_members_as_percent_of_their_mean_size": 14.7}, "CCSD(T) against ωB97M-V": {"on_each_member's_sign": {"agree": 3, "disagree": 0}, "on_each_pair's_order": {"agree": 2, "disagree": 0, "too_close_to_tell": 1}, "mean_difference": 1.73, "mean_absolute_difference_as_percent_of_the_mean_size": 15.3, "mean_absolute_difference_in_changes_between_members_as_percent_of_their_mean_size": 52.4}}}, {"quantity": "the product's shortest bond from the centre to that ligand, in Å", "methods_and_checks": ["B3LYP-D4 in C-PCM water, with no outer waters. Each species' form was chosen by ωB97M-V, allowing for outer waters, and so needn't be its lowest without them, or in another method."], "members": [{"member": "Al", "note": "In [Al(C₂H₃O₃)(H₂O)₄]²⁺.", "B3LYP-D4": 1.843}, {"member": "Fe", "note": "In [Fe(C₂H₃O₃)(H₂O)₄]²⁺.", "B3LYP-D4": 1.849}, {"member": "Ga", "note": "In [Ga(C₂H₃O₃)(H₂O)₄]²⁺.", "B3LYP-D4": 1.92}, {"member": "Ru", "note": "In [Ru(C₂H₃O₃)(H₂O)₄]²⁺.", "B3LYP-D4": 1.966}, {"member": "In", "note": "In [In(C₂H₃O₃)(H₂O)₄]²⁺.", "B3LYP-D4": 2.117}, {"member": "Ce", "note": "In [Ce(C₂H₃O₃)(H₂O)₇]²⁺.", "B3LYP-D4": 2.448}]}]}